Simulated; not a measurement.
{"series": "Capture at the levels of H_i–O_i in monoclinic HfO₂", "what_changes": "the charge", "about": "These values are gathered from the members' own records, and the series may have further members that aren't given here. A pair of members is compared in the methods that have both. The methods disagree on it if two put it in opposite orders, each by more than any stated margin, and it's otherwise too close to tell if one is within that margin. Signs are counted likewise. A percentage is null where the mean size is within the margin. Agreement between methods doesn't show that they're right.", "quantities": [{"quantity": "the level above the valence band, in eV", "methods_and_checks": ["DFT, in supercells of 120 to 224 sites, with the screened hybrid HSE06, r²SCAN with 1/ε∞ of exact exchange (DD-r²SCAN), the middle-range hybrid HISS and plain r²SCAN. Each has its own band edges and its own curves, along the line between the two charges' minima. A small v is a vacancy. HSE06's levels passed their lab check, missing 55 measured ones, mostly in Si, Ge and GaN, by 0.13 eV on average (10% of the gap), while HISS's and r²SCAN's failed it. HSE06's differences within a host missed by 0.14 eV, nearly their own mean size, its only three in oxides were about 0.4 eV too shallow, and no gate oxide or silicon nitride was checked."], "members": [{"member": "(+1/0)", "note": "0 is never the stable charge. Its own record has further notes.", "HSE06": 2.57, "DD-r²SCAN": 2.89, "HISS": 3.19, "r²SCAN": 1.58}, {"member": "(0/-1)", "note": "0 is never the stable charge.", "HSE06": 1.62, "DD-r²SCAN": 2.09, "HISS": 2.1}]}, {"quantity": "the mean of the two charges' relaxation energies, in eV", "methods_and_checks": ["DFT, in supercells of 120 to 224 sites, with the screened hybrid HSE06, r²SCAN with 1/ε∞ of exact exchange (DD-r²SCAN), the middle-range hybrid HISS and plain r²SCAN. Each has its own band edges and its own curves, along the line between the two charges' minima. A small v is a vacancy. These missed their lab check: 20 in HSE06, mostly in GaN, were too large by 0.17 eV on average (53% of their mean), as an offset and not a factor, though changes within a host were good to 28%."], "members": [{"member": "(+1/0)", "note": "0 is never the stable charge. Its own record has further notes. HSE06's, DD-r²SCAN's, HISS's and r²SCAN's rest on an extended curve. In r²SCAN the relaxation energy of H_i–O_i(+1) is from a calculated point that the curves leave out, where the carrier has partly spread.", "HSE06": 3.35, "DD-r²SCAN": 3.46, "HISS": 3.81}, {"member": "(0/-1)", "note": "0 is never the stable charge. r²SCAN's rests on an extended curve.", "HSE06": 1.59, "DD-r²SCAN": 1.66, "HISS": 1.74, "r²SCAN": 1.37}]}, {"quantity": "the classical barrier to capturing an electron, in eV, where the level is in the gap and the curves give one under 2.5", "methods_and_checks": ["DFT, in supercells of 120 to 224 sites, with the screened hybrid HSE06, r²SCAN with 1/ε∞ of exact exchange (DD-r²SCAN), the middle-range hybrid HISS and plain r²SCAN. Each has its own band edges and its own curves, along the line between the two charges' minima. A small v is a vacancy. These missed their lab check: half of 16 in HSE06 were 0.12 to 2.3 eV where the measured activation energy is under 0.09, so a high one doesn't show that the real capture is slow."], "members": [{"member": "(+1/0)", "note": "0 is never the stable charge. Its own record has further notes. HSE06's, DD-r²SCAN's, HISS's and r²SCAN's rest on an extended curve.", "HSE06": 0.04, "DD-r²SCAN": 0.01, "HISS": 0.06, "r²SCAN": 0.02}, {"member": "(0/-1)", "note": "0 is never the stable charge."}]}, {"quantity": "the classical barrier to capturing a hole, in eV, where the level is in the gap and the curves give one under 2.5", "methods_and_checks": ["DFT, in supercells of 120 to 224 sites, with the screened hybrid HSE06, r²SCAN with 1/ε∞ of exact exchange (DD-r²SCAN), the middle-range hybrid HISS and plain r²SCAN. Each has its own band edges and its own curves, along the line between the two charges' minima. A small v is a vacancy. These missed their lab check: half of 16 in HSE06 were 0.12 to 2.3 eV where the measured activation energy is under 0.09, so a high one doesn't show that the real capture is slow."], "members": [{"member": "(+1/0)", "note": "0 is never the stable charge. Its own record has further notes. r²SCAN's rests on an extended curve.", "HSE06": 0.01, "DD-r²SCAN": 0.0, "HISS": 0.0, "r²SCAN": 0.09}, {"member": "(0/-1)", "note": "0 is never the stable charge. HSE06's, DD-r²SCAN's, HISS's and r²SCAN's rest on an extended curve.", "HSE06": 0.01, "DD-r²SCAN": 0.07, "HISS": 0.04, "r²SCAN": 0.01}], "agreement": {"margin": 0.03, "all methods": {"on_each_member's_sign": {"agree": 0, "disagree": 0, "too_close_to_tell": 2}, "on_each_pair's_order": {"agree": 0}}, "DD-r²SCAN against HSE06": {"on_each_member's_sign": {"agree": 0, "disagree": 0, "too_close_to_tell": 2}, "on_each_pair's_order": {"agree": 0, "disagree": 0}, "mean_difference": 0.025, "mean_absolute_difference_as_percent_of_the_mean_size": null, "mean_absolute_difference_in_changes_between_members_as_percent_of_their_mean_size": null}, "HISS against HSE06": {"on_each_member's_sign": {"agree": 0, "disagree": 0, "too_close_to_tell": 2}, "on_each_pair's_order": {"agree": 0, "disagree": 0}, "mean_difference": 0.01, "mean_absolute_difference_as_percent_of_the_mean_size": null, "mean_absolute_difference_in_changes_between_members_as_percent_of_their_mean_size": null}, "r²SCAN against HSE06": {"on_each_member's_sign": {"agree": 0, "disagree": 0, "too_close_to_tell": 2}, "on_each_pair's_order": {"agree": 0, "disagree": 0}, "mean_difference": 0.04, "mean_absolute_difference_as_percent_of_the_mean_size": null, "mean_absolute_difference_in_changes_between_members_as_percent_of_their_mean_size": null}}}]}